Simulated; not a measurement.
{"formula": "TlIO3", "space_group": "R3m", "property": "Seebeck coefficient against doping and temperature", "of": {"carriers": "electrons"}, "method": {"name": "Boltzmann equation at a constant relaxation time, on r²SCAN's bands with spin–orbit coupling", "program": "The DFT code and BoltzTraP2 26.3.1", "known_error": "In our only tests with gaps over 1 eV in r²SCAN, on three oxides and TiCoSb, whose gaps reach 2.2 eV, it fell short of all 14 measured coefficients, typically by a third."}, "notes": ["BoltzTraP2 interpolated the bands from 156 k-points that symmetry leaves distinct, and misses further points near the edges by about 1 meV.", "Each mass is that of one parabolic band with as many electrons and the same conductivity or Seebeck coefficient.", "The values without an axis are for grains of all orientations side by side.", "While one sign of carrier conducts, the coefficient depends on how the relaxation time changes with energy, and not on its length. The second set of values has scattering in proportion to the density of states, which in doped crystals missed measurements by more, nearly always falling short, and sometimes had the wrong sign.", "Doping only moves the Fermi level in the static crystal's bands, which is crude at 10²¹ per cm³. Phonon drag and polarons are left out, and whether the crystal can be so doped or so heated isn't calculated.", "The remaining notes are on the crystal's structure and ground state.", "The gap in r²SCAN is typically 20 to 30% too narrow, by our tests.", "With spin–orbit coupling a gap in r²SCAN is usually too narrow, so it needn't be nearer the real one than the gap without."], "caution": "Some of these results are doubtful; see the notes after them.", "structure": {"cell": {"a": 6.311, "c": 8.069}, "sites": [["Tl", "3a", 0, 0, 0], ["I", "3a", 0, 0, 0.4894], ["O", "9b", 0.186, 0.814, 0.2609]], "relaxed_in": "r²SCAN", "starting_structure": "a calculated one from the Materials Project"}, "values": {"net_doping_per_cm3": [1e+18, 1e+19, 1e+20, 1e+21], "seebeck_coefficient_microvolt_per_K": {"300 K": [-417, -223, -72, null], "600 K": [-504, -308, -133, null], "900 K": [-562, -366, -183, -81]}, "seebeck_coefficient_with_scattering_by_density_of_states_microvolt_per_K": {"300 K": [-379, -186, -40, null], "600 K": [-453, -257, -83, null], "900 K": [-500, -303, -120, -15]}, "seebeck_coefficient_by_axis_microvolt_per_K": {"a": {"300 K": [-425, -231, -73, null], "600 K": [-509, -313, -134, null], "900 K": [-565, -368, -184, -79]}, "c": {"300 K": [-403, -211, -68, null], "600 K": [-494, -299, -129, null], "900 K": [-556, -360, -181, -84]}}, "conductivity_over_relaxation_time_1e18_per_ohm_m_s": {"300 K": [0.045, 0.46, 4.7, null], "600 K": [0.046, 0.46, 4.5, null], "900 K": [0.045, 0.45, 4.3, 35]}, "conductivity_over_relaxation_time_by_axis_1e18_per_ohm_m_s": {"a": {"300 K": [0.042, 0.44, 4.8, null], "600 K": [0.046, 0.46, 4.6, null], "900 K": [0.045, 0.45, 4.4, 36]}, "c": {"300 K": [0.051, 0.5, 4.5, null], "600 K": [0.047, 0.46, 4.3, null], "900 K": [0.044, 0.43, 4.1, 34]}}, "fermi_level_above_the_conduction_band_bottom_eV": {"300 K": [-0.06, 0.01, 0.14, null], "600 K": [-0.18, -0.05, 0.12, null], "900 K": [-0.31, -0.13, 0.09, 0.49]}, "conductivity_mass_in_electron_masses": {"300 K": [0.63, 0.61, 0.6, null], "600 K": [0.61, 0.61, 0.62, null], "900 K": [0.63, 0.63, 0.65, 0.8]}, "seebeck_mass_in_electron_masses": {"300 K": [0.55, 0.54, 0.53, null], "600 K": [0.54, 0.54, 0.55, null], "900 K": [0.57, 0.57, 0.59, 0.94]}, "highest_power_factor_over_relaxation_time_1e10_W_per_m_K2_s": {"300 K": 2.8, "600 K": 10, "900 K": 23}, "doping_at_that_power_factor_per_cm3": {"300 K": 3e+19, "600 K": 9e+20, "900 K": 1e+21}, "seebeck_coefficient_at_that_power_factor_microvolt_per_K": {"300 K": -131, "600 K": -56, "900 K": -81}, "with_a_coefficient_of_at_least_100_microvolt_per_K": {"highest_power_factor_over_relaxation_time_1e10_W_per_m_K2_s": {"600 K": 8.0, "900 K": 19}, "doping_at_that_power_factor_per_cm3": {"600 K": 1e+20, "900 K": 5e+20}, "seebeck_coefficient_at_that_power_factor_microvolt_per_K": {"600 K": -117, "900 K": -100}}, "gap_of_these_bands_eV": 2.84}, "ground_state": {"method": "r²SCAN", "program": "dft", "energy_above_hull_meV_per_atom": 0, "magnetic_order": "none"}, "notes_on_the_results": {"notes": ["The bands have a gap of 2.84 eV, against a gap of 3.09 eV without spin–orbit coupling.", "Within 0.3 eV of their bottom, the conduction bands have minima at a point near k = (0.04, 0, 1.5) (one valley, in one spin–orbit branch). Here k is in the reciprocal axes of the conventional cell. Valleys with a barrier of under 15 meV between them count as one. Where the coupling parts the spins, a valley that is named for a point may lie beside it.", "A null Seebeck coefficient at one doping is where the Fermi level would lie over 0.5 eV beyond the gap, which wasn't calculated.", "The highest power factor is sought among the dopings of 10¹⁷ to 10²¹ per cm³ that give the coefficient the carriers' own sign, and leave the Fermi level within 0.5 eV of the gap. At 600 and 900 K it is still rising at one of those limits. At 600 and 900 K its coefficient is under 100 μV/K in size, so the carriers' own conduction of heat would leave a poor thermoelectric."]}, "run_times": {"this_property": ["r²SCAN+SOC single point with band energies, 3 runs (5 atoms, 108 k-points): from 5 s (bands at 3 k-points) to 17 s (bands at 58 k-points) on 4 vCPUs (AMD EPYC), summing to 31 s.", "r²SCAN+SOC single point with band energies (5 atoms, 108 k-points, bands at 91 k-points): 10 s on 16 vCPUs (AMD EPYC).", "BoltzTraP2, band interpolation and Boltzmann transport (5 atoms, 14 bands, 156 irreducible k-points): 22 s on 4 vCPUs (Intel Xeon).", "BoltzTraP2, band interpolation and search for valleys (5 atoms, 14 bands, 156 irreducible k-points): 17 s on 4 vCPUs (Intel Xeon).", "Together these used 7.3 vCPU-minutes."]}}